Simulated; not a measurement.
{"formula": "AlSb", "space_group": "P4_2/mnm", "property": "Seebeck coefficient against doping and temperature", "of": {"carriers": "holes"}, "method": {"name": "Boltzmann equation at a constant relaxation time, on HSE06's bands with spin–orbit coupling, as our own script fitted them to its levels and r²SCAN's", "program": "The DFT code and BoltzTraP2 26.3.1", "known_error": "In our tests on 16 doped crystals with gaps under 1 eV in r²SCAN, it missed 66 measured coefficients by 20 μV/K in the median, and nine in ten by under 70."}, "notes": ["BoltzTraP2 interpolated the bands from 157 k-points that symmetry leaves distinct, and misses further points near the edges by about 1 meV.", "Each mass is that of one parabolic band with as many holes and the same conductivity or Seebeck coefficient.", "The values without an axis are for grains of all orientations side by side.", "While one sign of carrier conducts, the coefficient depends on how the relaxation time changes with energy, and not on its length. The second set of values has scattering in proportion to the density of states, which in doped crystals missed measurements by more, nearly always falling short, and sometimes had the wrong sign.", "Doping only moves the Fermi level in the static crystal's bands, which is crude at 10²¹ per cm³. Phonon drag and polarons are left out, and whether the crystal can be so doped or so heated isn't calculated.", "The remaining notes are on the crystal's structure and ground state.", "Without spin–orbit coupling, a narrow gap in r²SCAN+rVV10 of a compound of Sb, Te, Hg or Tl can be too wide as well as too narrow.", "With spin–orbit coupling a gap in r²SCAN+rVV10 is usually too narrow, so it needn't be nearer the real one than the gap without."], "caution": "Some of these results are doubtful; see the notes after them.", "structure": {"cell": {"a": 7.489, "c": 4.374}, "sites": [["Al", "4f", 0.1721, 0.1721, 0], ["Sb", "4g", 0.1864, 0.8136, 0]], "relaxed_in": "r²SCAN+rVV10", "starting_structure": "a calculated one from the Alexandria database"}, "values": {"net_doping_per_cm3": [1e+18, 1e+19, 1e+20, 1e+21], "seebeck_coefficient_microvolt_per_K": {"300 K": [369, 193, 90, 28], "600 K": [506, 314, 157, 56], "900 K": [578, 386, 208, 83]}, "seebeck_coefficient_with_scattering_by_density_of_states_microvolt_per_K": {"300 K": [284, 111, 45, 5], "600 K": [406, 218, 90, 14], "900 K": [479, 291, 131, 27]}, "seebeck_coefficient_by_axis_microvolt_per_K": {"a": {"300 K": [362, 185, 85, 28], "600 K": [496, 306, 152, 57], "900 K": [572, 380, 204, 84]}, "c": {"300 K": [410, 229, 106, 25], "600 K": [541, 346, 171, 52], "900 K": [598, 406, 217, 80]}}, "conductivity_over_relaxation_time_1e18_per_ohm_m_s": {"300 K": [0.069, 0.62, 4.8, 42], "600 K": [0.054, 0.53, 4.8, 42], "900 K": [0.05, 0.49, 4.7, 41]}, "conductivity_over_relaxation_time_by_axis_1e18_per_ohm_m_s": {"a": {"300 K": [0.088, 0.78, 5.4, 46], "600 K": [0.065, 0.63, 5.4, 46], "900 K": [0.057, 0.56, 5.3, 46]}, "c": {"300 K": [0.031, 0.32, 3.5, 33], "600 K": [0.034, 0.34, 3.6, 33], "900 K": [0.035, 0.35, 3.6, 33]}}, "undoped_seebeck_coefficient_microvolt_per_K": {"600 K": -363, "900 K": -270}, "undoped_seebeck_coefficient_with_scattering_by_density_of_states_microvolt_per_K": {"600 K": -453, "900 K": -334}, "undoped_seebeck_coefficient_by_axis_microvolt_per_K": {"a": {"600 K": -337, "900 K": -237}, "c": {"600 K": -448, "900 K": -359}}, "undoped_conductivity_over_relaxation_time_1e18_per_ohm_m_s": {"600 K": 6.4e-05, "900 K": 0.0049}, "undoped_conductivity_over_relaxation_time_by_axis_1e18_per_ohm_m_s": {"a": {"600 K": 7.4e-05, "900 K": 0.0053}, "c": {"600 K": 4.4e-05, "900 K": 0.0039}}, "undoped_carriers_of_each_sign_per_cm3": {"600 K": 400000000000000.0, "900 K": 3.3e+16}, "fermi_level_below_the_valence_band_top_eV": {"300 K": [-0.04, 0.03, 0.14, 0.49], "600 K": [-0.16, -0.04, 0.12, 0.48], "900 K": [-0.31, -0.12, 0.09, 0.46]}, "conductivity_mass_in_electron_masses": {"300 K": [0.41, 0.45, 0.59, 0.67], "600 K": [0.52, 0.53, 0.58, 0.67], "900 K": [0.57, 0.57, 0.6, 0.68]}, "seebeck_mass_in_electron_masses": {"300 K": [0.38, 0.42, 0.69, 0.92], "600 K": [0.55, 0.57, 0.7, 0.94], "900 K": [0.66, 0.67, 0.74, 0.96]}, "highest_power_factor_over_relaxation_time_1e10_W_per_m_K2_s": {"300 K": 4.2, "600 K": 13, "900 K": 28}, "doping_at_that_power_factor_per_cm3": {"300 K": 2e+20, "600 K": 2e+20, "900 K": 1e+21}, "seebeck_coefficient_at_that_power_factor_microvolt_per_K": {"300 K": 73, "600 K": 112, "900 K": 83}, "with_a_coefficient_of_at_least_100_microvolt_per_K": {"highest_power_factor_over_relaxation_time_1e10_W_per_m_K2_s": {"300 K": 3.6, "900 K": 27}, "doping_at_that_power_factor_per_cm3": {"300 K": 7e+19, "900 K": 6e+20}, "seebeck_coefficient_at_that_power_factor_microvolt_per_K": {"300 K": 100, "900 K": 100}}, "gap_of_these_bands_eV": 1.12}, "ground_state": {"method": "r²SCAN+rVV10", "program": "dft", "energy_above_hull_meV_per_atom": 84, "magnetic_order": "none"}, "notes_on_the_results": {"notes": ["The bands are r²SCAN's, corrected by a fit to HSE06's own levels at 39 k-points. Near the edges the fit misses a point that is left out of it by about 1 meV, on average.", "The bands have a gap of 1.12 eV, against a gap of 0.91 eV in r²SCAN with spin–orbit coupling.", "Within 0.3 eV of their top, the valence bands have maxima at Γ (one valley) and at Γ (one valley, 0.13 eV lower).", "The undoped values hang on the gap, and the coefficient above all on the assumption that electrons and holes have the same relaxation time. At 600 and 900 K they hold only for a perfect crystal, since a real one's defects can outnumber so few carriers. At 600 K the coefficient can be tens of μV/K off, since the sums count no state over 18 kT from the Fermi level. At 300 K the gap is too wide for the sums to give them.", "The highest power factor is sought among the dopings of 10¹⁷ to 10²¹ per cm³ that give the coefficient the carriers' own sign, and leave the Fermi level within 0.5 eV of the gap. At 900 K it is still rising at one of those limits. At 300 and 900 K its coefficient is under 100 μV/K in size, so the carriers' own conduction of heat would leave a poor thermoelectric.", "The remaining notes are on the crystal's structure and ground state.", "The crystal lies 84 meV per atom above another structure of this formula, a measured one (COD 9008832) in space group F-43m."]}, "run_times": {"this_property": ["r²SCAN single point, 2 runs (8 atoms): 6 s (54 k-points) and 7 s (160 k-points) on 4 vCPUs (AMD EPYC).", "r²SCAN single point with band energies, 3 runs (8 atoms, 54 k-points): from 5 s (bands at 6 k-points) to 8 s (bands at 46 k-points) on 4 vCPUs (AMD EPYC), summing to 18 s.", "r²SCAN+SOC single point with band energies, 3 runs (8 atoms, 54 k-points): from 12 s (bands at 27 k-points) to 14 s (bands at 59 k-points) on 16 vCPUs, summing to 40 s.", "r²SCAN+SOC single point with band energies, 2 runs (8 atoms, 54 k-points): 21 s (bands at 6 k-points) and 23 s (bands at 9 k-points) on 4 vCPUs (Intel Xeon).", "Gaussian-process model of a hybrid's correction to the bands, 3 runs: 1 to 2 s each on 4 vCPUs (AMD EPYC), summing to 5 s.", "HSE06+SOC single point with band energies, 2 runs (8 atoms, 45 k-points, light settings): 55 s (bands at 18 k-points) and 74 s (bands at 12 k-points) on 16 vCPUs.", "BoltzTraP2, band interpolation and Boltzmann transport (8 atoms, 8 bands, 157 irreducible k-points): 9 s on 4 vCPUs (AMD EPYC).", "BoltzTraP2, band interpolation and search for valleys (8 atoms, 8 bands, 157 irreducible k-points): 8 s on 4 vCPUs (AMD EPYC).", "Together these used 52 vCPU-minutes."]}}